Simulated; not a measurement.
{"property": "capture of carriers at a defect's level", "host": "diamond", "formula": "C", "space_group": "Fd-3m", "defect": "B on a site of C next to an interstitial H", "symbol": "B_C–H_i", "level": "(0/-1)", "series": ["Capture at the levels of B_C–H_i in diamond", "Capture at the (0/-1) level of B_C in diamond, alone and with a neighbouring defect", "Capture at the (0/-1) level of H_i in diamond, alone and with a neighbouring defect"], "method": "Every value is calculated by DFT, and not measured, in our plane-wave PAW DFT code. Each is under its method's name: the screened hybrid HSE06; DD-r²SCAN, which is r²SCAN with a share of 1/ε∞ = 0.173 of unscreened exact exchange; the middle-range hybrid HISS; or plain r²SCAN, whose gap is too narrow. The cell has 216 sites, on r²SCAN's lattice, with a shifted 2×2×2 k-mesh and smooth cutoffs centred on 480 eV (HSE06 and HISS) and 510 eV (DD-r²SCAN and r²SCAN). Each charge's start came from a search of many sites, shapes and spins in r²SCAN and HSE06, on an earlier build. HSE06 relaxed those starts. To find two states that a downhill path joins, one charge's structure is then given the other charge and relaxed. Each method relaxed both states at those spins, and followed each along the line through the minima, with closed shells kept unpolarised. Lower electronic states were searched for at both minima's structures, and not at the other points. The points take a looser SCF tolerance than the default, which moved a test's energy by under 0.2 meV. Where the carrier leaves its orbital on the defect, the difference of the two curves is extended as a straight line. Levels have Kumagai and Oba's correction (Phys. Rev. B 89, 195205), and count from that method's own band edges. Cross-sections follow Alkauskas, Yan and Van de Walle (Phys. Rev. B 90, 075202), on each method's anharmonic curves. All take HSE06's electron–phonon coupling with the bands within 26 meV of the edge, uncorrected for the cell's charge, and a point charge's Sommerfeld factor at HSE06's harmonic mean mass. That analysis is by our own code. There is no spin–orbit coupling, dispersion term, vibrational entropy or narrowing of the gap by vibrations.", "lab_check": {"result": "This kind missed most of the marks that were set before it was compared with measurements. Only its levels passed. The figures are HSE06's, mostly for Si, Ge and GaN, and no gate oxide or silicon nitride was checked.", "levels": "Passed in HSE06 and DD-r²SCAN, and missed in the other two. 55 of 57 were found, and missed by 0.13 eV on average (10% of the gap), and by up to 0.67. DD-r²SCAN's missed by 0.13, HISS's by 0.18 and r²SCAN's by 0.28. Differences within a host missed by 0.14 eV, which is 90% of their mean size, though those over 0.2 eV had the right sign in 93% of pairs. The only three in oxides (Ga₂O₃ and ZnO) were all about 0.4 eV too shallow (34 to 71% of their depth). HSE06's gaps of GaN and AlN are 8% too narrow, and the other hybrids' 5 to 16% too wide. Oxides' gaps may be further off.", "relaxation_energies": "Missed. 20 were too large by 0.17 eV on average (53% of the measured mean), as an offset and not a factor, and the other hybrids' were larger still. In GaN about 0.07 eV of that comes from how the measured ones are defined. Changes within a host were good to 28%, and those over 0.1 eV had the right sign in 96% of pairs. Ten phonon energies were 37% too low, largely as they leave out the ions beyond the cell.", "light": "Missed. All 16 energies were too low, by 0.45 eV on average (17%; DD-r²SCAN's missed by 12% and HISS's by 11%) and by up to 1.3 in ZnO, though changes over 0.2 eV within a host all had the right sign. Ten widths in GaN were within 11% on average, but their order was unreliable.", "cross_sections": "Missed badly. 30 of 44 got a value. The 16 that release under three times their relaxation energy were off by a median factor of 10, and by up to 10⁵. The other 14 were off by a median factor of about 6,000, and by up to 10¹⁰ or more, nearly all too low, as were all 7 at attractive centres.", "barriers": "Missed. The cross-sections' own had a value for only 11, which missed by 0.02 eV on average, or as much as their size. Of the 16 classical barriers on the curves, 8 were under 0.1 eV, and the rest were 0.12 to 2.3 eV. So a high barrier or a small cross-section here doesn't show that the real capture is slow."}, "known_error": "A random sample, of 69 levels of 25 defects, was repeated in HSE06 in a cell about twice as large, at one k-point. In gaps over 2 eV the levels moved by 0.3% of the gap on average, the relaxation energies by 1.5% of their mean and the barriers by 5% of theirs. In narrower gaps those were 1.3%, 7% and 27%, the last mostly in a few cases. Cross-sections typically moved under twofold, but at worst by over 10⁵ (in Ge). By the later, fuller set of those repeats, about one in nine distances between the minima, and one in seven Huang–Rhys factors, moved by 10% or more. Searching 26 crossings in all coordinates changed their barriers by about 20% of their mean, and lowered 5 by over 0.1 eV. In a small cell, VASP's HSE06 repeated 172 sums of the two relaxation energies to 0.3% of their mean in the wider gaps, and to 0.5% in the narrower. In one more it ended in another electronic state, and was 55% higher. A barrier that rests on an extended curve is rough. Searching 61 defects again, with three times the random moves, found a lower state at 7 of their 183 stable charges (4%).", "definitions": "Q is the mass-weighted distance along the straight line from the higher charge's minimum (x = 0) to the lower's (x = 1). A charge's relaxation energy is its energy at the other's structure above its own minimum. Its phonon energy is from the cell's curvature along Q about that minimum, and its Huang–Rhys factor counts the phonons in its relaxation. A barrier on the curves is the least classical energy at which the two states meet, with the carrier at its band's edge. Tunnelling or a crossing off the line can make a real activation energy far lower, and a repulsive centre's field adds to it. Marcus's is (released − λ)²/4λ, for the mean relaxation energy λ, where the two are within twofold. A capture is inverted if it releases more than the final charge's relaxation energy. Light's energies are vertical ones, between the level and that band's edge. They're given where they lie in the gap and both charges keep the carrier on the defect, and don't show that it glows. A width is at half height, for a Gaussian. It takes one vibration along the line for all those in the cell, and so is narrower than they would give wherever soft and stiff ones both take part. A cross-section is for direct capture by many phonons alone, into one final structure, and is the coefficient over √(3kT/m), with the density-of-states mass. It leaves out capture through excited or hydrogen-like states, other vibrations, Auger capture and light, so a real one can be far larger. The carrier is taken to be in its band, though many oxides trap holes by themselves. A host's atom between the sites, with an empty site beside it, has sometimes just swung aside by about 1 Å, with its bonds whole. A small v is a vacancy.", "notes_with_values_in_HSE06_unless_they_name_another_method": ["Some of these results are doubtful; see the notes after them."], "band_gap_eV": {"HSE06": 5.3, "DD-r²SCAN": 5.59, "HISS": 6.02, "r²SCAN": 4.36}, "level_above_valence_band_eV": {"HSE06": 4.22, "DD-r²SCAN": 4.2, "HISS": 4.59, "r²SCAN": 3.52}, "distance_between_the_minima_u½Å": {"HSE06": 2.47, "DD-r²SCAN": 2.48, "HISS": 2.5, "r²SCAN": 2.47}, "longest_move_of_an_atom_Å": {"HSE06": 1.19, "DD-r²SCAN": 1.18, "HISS": 1.18, "r²SCAN": 1.19}, "states": [{"charge": 0, "net_spin_μB": 0, "structure_in_HSE06": "One H lies between the sites, with 1 C at 1.13 Å and 1 B at 1.20 Å. One B lies on a 4-fold site of C, with 1 H at 1.20 Å and 4 C at 1.53 to 1.87 Å. Those two atoms are 1.20 Å apart.", "relaxation_energy_eV": {"HSE06": 1.62, "DD-r²SCAN": 1.56, "HISS": 1.7, "r²SCAN": 1.44}, "phonon_energy_meV": {"HSE06": 165, "DD-r²SCAN": 171, "HISS": 177, "r²SCAN": 165}, "Huang_Rhys_factor": {"HSE06": 9.8, "DD-r²SCAN": 9.1, "HISS": 9.6, "r²SCAN": 8.7}}, {"charge": -1, "net_spin_μB": 1, "structure_in_HSE06": "One H lies between the sites, with 2 C at 1.12 to 1.14 Å. One B lies on a 4-fold site of C, with 4 C at 1.54 to 1.59 Å and 1 H at 1.95 Å. Those two atoms are 1.95 Å apart.", "relaxation_is_a_rough_one_from_an_extended_curve_in": "HSE06, DD-r²SCAN, HISS and r²SCAN", "relaxation_energy_eV": {"HSE06": 3.11, "DD-r²SCAN": 2.94, "HISS": 3.34, "r²SCAN": 2.9}, "phonon_energy_meV": {"HSE06": 140, "DD-r²SCAN": 142, "HISS": 142, "r²SCAN": 142}, "Huang_Rhys_factor": {"HSE06": 22.0, "DD-r²SCAN": 21.0, "HISS": 24.0, "r²SCAN": 20.0}}], "electron_capture": {"reaction": "B_C–H_i(0) + e⁻ → B_C–H_i(-1)", "centre": "neutral", "energy_released_eV": {"HSE06": 1.07, "DD-r²SCAN": 1.39, "HISS": 1.43, "r²SCAN": 0.84}, "barrier_rests_on_an_extended_curve_in": "HSE06 and r²SCAN", "Marcus's_barrier_eV": {"HSE06": 0.18, "DD-r²SCAN": 0.08, "HISS": 0.12}, "absorbed_light_that_frees_the_carrier_eV": {"HSE06": 2.69, "DD-r²SCAN": 2.94, "HISS": 3.13, "r²SCAN": 2.28}, "direct_multiphonon_cross_section_at_300_K_cm²": {"HSE06": "under 1e-24", "DD-r²SCAN": "under 1e-24", "HISS": "under 1e-24", "r²SCAN": "under 1e-24"}, "in_HSE06": {"coupling_eV_per_u½Å": 0.092, "coupling_taken_at": "B_C–H_i(-1)", "Sommerfeld_factor_at_300_K": 1.0}}, "hole_capture": {"reaction": "B_C–H_i(-1) + h⁺ → B_C–H_i(0)", "centre": "attractive", "energy_released_eV": {"HSE06": 4.22, "DD-r²SCAN": 4.2, "HISS": 4.59, "r²SCAN": 3.52}, "barrier_on_the_curves_eV": {"HSE06": "not found, as the level stops moving", "DD-r²SCAN": "not found, as the level stops moving", "HISS": "not found, as the level stops moving", "r²SCAN": "not found, as the level stops moving"}, "Marcus's_barrier_eV": {"HSE06": 0.36, "DD-r²SCAN": 0.42, "HISS": 0.43}, "emitted_light_eV": {"HSE06": 2.61, "DD-r²SCAN": 2.64, "HISS": 2.89, "r²SCAN": 2.08}, "no_cross_section": "The curves give none."}, "agreement_between_methods": {"the_level_lies": {"in the gap's upper half": "HSE06, DD-r²SCAN, HISS and r²SCAN"}, "the_electron's_capture_is": {"not inverted": "HSE06, DD-r²SCAN, HISS and r²SCAN"}, "the_hole's_capture_is": {"inverted": "HSE06, DD-r²SCAN, HISS and r²SCAN"}, "range_of_λ_among_the_hybrids_as_percent_of_its_mean": 11}, "atoms_in_HSE06": {"orbital_that_takes_the_carrier": "By Löwdin's projections at x = 0.5 and one k-point, which can make like atoms differ, it has 44% on C6 (mostly p) and 21% on C1 (mostly p), and 5% on the half of the atoms that is furthest from the defect.", "bonds_and_near_distances_that_change_most_Å_from_0_to_-1": ["H1–B1 1.197 → 1.948", "C1–C6 1.529 → 2.260", "C6–H1 1.853 → 1.125", "C1–B1 1.873 → 1.536", "C7–C6 1.554 → 1.487", "C8–C6 1.549 → 1.487"], "columns": "atom | place at x = 0, in Å from the defect's middle | move to x = 1, in Å | moments at x = 0 and 1, in μB", "nearest_atoms": ["B1 | 0.13 -0.13 0.57 | -0.03 0.11 -0.10 | 0.00 0.02", "H1 | -0.13 0.13 -0.57 | -1.13 0.22 -0.31 | 0.00 0.04", "C1 | -0.93 0.93 -0.56 | 0.28 0.17 0.29 | 0.00 0.32", "C2 | 0.97 0.88 1.36 | 0.02 0.00 0.02 | 0.00 0.02", "C3 | -0.88 -0.98 1.36 | 0.01 0.03 -0.03 | 0.00 0.00", "C4 | 0.99 -0.99 -0.48 | -0.04 0.04 -0.01 | 0.00 0.00", "C5 | 0.03 1.78 -1.40 | 0.06 0.02 0.07 | 0.00 0.02", "C6 | -1.78 -0.03 -1.40 | -0.15 -0.22 -0.16 | 0.00 0.27", "C7 | -0.85 -0.93 -2.25 | -0.03 -0.06 -0.04 | 0.00 0.01", "C8 | -2.63 -0.93 -0.47 | -0.04 -0.06 -0.03 | 0.00 0.01"]}, "curves_in_HSE06": {"columns": "x | Q in u½Å | the cell's energy in eV above its own minimum, of B_C–H_i(0) | of B_C–H_i(-1). Brackets mark a point that the curve leaves out, as one charge's electrons are changing their state there or before it, and a dash one that wasn't obtained.", "points": ["-0.37 | -0.90 | 2.621 | –", "-0.27 | -0.66 | 1.398 | –", "-0.17 | -0.42 | 0.590 | (2.037)", "-0.08 | -0.20 | 0.135 | (1.757)", "0.00 | 0.00 | 0.000 | (1.713)", "0.10 | 0.25 | 0.214 | (1.910)", "0.20 | 0.49 | 0.836 | (2.371)", "0.30 | 0.74 | 1.729 | (2.879)", "0.40 | 0.99 | 2.584 | 3.150", "0.50 | 1.23 | 3.047 | 2.974", "0.60 | 1.48 | 2.960 | 2.324", "0.70 | 1.73 | 2.494 | 1.438", "0.80 | 1.97 | 1.976 | 0.646", "0.90 | 2.22 | 1.654 | 0.155", "1.00 | 2.47 | 1.617 | 0.000", "1.09 | 2.70 | 1.826 | 0.119", "1.21 | 2.99 | 2.372 | 0.574", "1.34 | 3.31 | 3.236 | 1.382", "1.48 | 3.65 | 4.452 | 2.582"]}, "host_crystal": {"primitive_cell_Å": ["0.0000 1.7799 -1.7799", "-1.7799 -1.7799 0.0000", "0.0000 1.7799 1.7799"], "supercell_matrix": [[-3, 0, 3], [-3, 0, -3], [-3, -6, -3]], "nearest_image_Å": 10.7, "means_over_directions_in_r²SCAN": {"optical_permittivity": 5.78, "static_permittivity": 5.78}, "masses_of_one_band_and_valley_in_HSE06": {"electron": {"density_of_states": 0.48, "harmonic_mean": 0.37}, "hole": {"density_of_states": 0.61, "harmonic_mean": 0.33}}}, "notes_on_the_results": {"notes_with_values_in_HSE06_unless_they_name_another_method": ["In the search for starts this pair at -1 lay above its separated parts at every Fermi level, so there it isn't bound, and would last only while they can't move.", "When the lowest B_C–H_i(0) was given an electron, it relaxed to a state 1.04 eV above the lowest B_C–H_i(-1).", "In HSE06, DD-r²SCAN, HISS and r²SCAN the level stops moving along the line before it reaches the valence band. An excited state, which an extended curve may follow, or other motions could still take it there, so this doesn't show that holes are captured slowly.", "In HSE06 the curves leave out one or more points at or between the minima, from where the energy or slope breaks from their trend, so barriers beyond that are less sure.", "In HSE06, DD-r²SCAN, HISS and r²SCAN a curve has a hump between the minima, so the straight line is a poor path, and its barriers, phonon energies and cross-sections may be far off."]}, "run_times": ["HSE06 relaxation and search for lower electronic states in our DFT code, 4 runs (217 atoms): 26 to 50 s each on one H100.", "HSE06 in our DFT code: both charges' relaxations, the points of both curves, and the searches for lower electronic states (217 atoms): 280 s on one H100.", "HSE06 relaxation of the perfect supercell, and band edges in the primitive cell, in our DFT code (216 atoms): 11 s on one H200.", "HSE06 electron–phonon couplings with the band edges in our DFT code (217 atoms): 92 s on one H100.", "DD-r²SCAN in our DFT code: both charges' relaxations, the points of both curves, and the searches for lower electronic states (217 atoms): 378 s on one H100.", "DD-r²SCAN relaxation of the perfect supercell, and band edges in the primitive cell, in our DFT code (216 atoms): 16 s on one H200.", "HISS in our DFT code: both charges' relaxations, the points of both curves, and the searches for lower electronic states (217 atoms): 340 s on one H100.", "HISS relaxation of the perfect supercell, and band edges in the primitive cell, in our DFT code (216 atoms): 32 s on one H200.", "r²SCAN in our DFT code: both charges' relaxations, the points of both curves, and the searches for lower electronic states (217 atoms): 1,653 s on 32 vCPUs (AMD EPYC 9755).", "r²SCAN relaxation of the perfect supercell, and band edges in the primitive cell, in our DFT code (216 atoms): 22 s on 32 vCPUs (AMD EPYC)."]}